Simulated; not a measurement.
{"conductor": "Cu (fcc)", "boundary": "Σ13 (510)[001] symmetric tilt boundary", "disorientation_deg": 22.6, "guest": "Ta", "series": ["The resistance that guests add to the Σ13 (510)[001] symmetric tilt boundary of Cu (fcc)", "The resistance that Ta adds to conductors' grain boundaries"], "method": "Landauer transmission at zero bias between two semi-infinite perfect crystals, from plane-wave PAW DFT in our DFT code, in r²SCAN, PBEsol and LAK (the meta-GGA of Lebeda, Aschebrock and Kümmel), all on one structure. The junction's potential comes from a slab of 138 atoms, with about 15 Å or more of each crystal, k-points that span 38 Å or more, a Gaussian smearing of 0.1 eV and no search for lower electronic states. Each crystal's potential comes from a bulk run of its own. The plane waves fade out smoothly around 450 eV in r²SCAN, 360 eV in PBEsol and 570 eV in LAK. The conductance per area, G, is averaged over the electrons' energies at 300 K, with the atoms at rest, and is summed over 667 inequivalent k-points in r²SCAN, which the program refined. With G₁ and G₂ the perfect crystals' ballistic conductances, the specific resistance is 1/G − (1/G₁ + 1/G₂)/2, a formula that takes the arriving electrons' directions to be randomised. 1 fΩ m² is 10⁻¹⁵ Ω m². Those sizes and methods are of the cell with 3.07 guests per nm². The clean boundary has the same cutoffs, in its own repeat.", "structure_found_by": "The clean boundary is flat, ordered and at 0 K. 1,031 trials on interatomic potentials, ranked by the learned potential PET-MAD, proposed its forms. r²SCAN relaxed the best in a periodic bicrystal, whose boundaries are about 12 Å apart, and this is the lowest that ended soundly, or the simplest that ties with it. It was then set between two perfect crystals at r²SCAN's lattice, which were held at the offset of that bicrystal's grains, and r²SCAN relaxed the 18 Å between them again, in a slab with about 7 Å or more of each. At 1.02 guests per nm², a learned potential proposed the guest's sites, r²SCAN relaxed 7 of them, and the lowest sound one was taken. Each denser cell starts from that site in a smaller repeat, with no new search, so it needn't be the lowest form at its coverage, and whether it would form wasn't calculated. Every cell was relaxed as a bicrystal with guests at one of its two boundaries, whose grains could part and slide, and then between perfect crystals as the clean one was. The guests are an ordered array, and not a random one. The dilute guest had no moment over 0.1 μB, so no cell has spin.", "tests": "On 15 ordered grain boundaries in 11 conductors, 25 Å of each crystal in the slab changed the resistance by at most 0.5%. Relaxing a region about 10 Å thicker around each of those boundaries changed its resistance by at most 2%. As a second code, SIESTA with TBtrans repeated 200 of our smaller ordered boundaries in PBEsol, on the same structures and by the same formula. Of those, 95 had a guest, and 183 were drawn at random. It gave no result on 2 more. Our DFT code's whole resistance differed from SIESTA's by a median 1.3%, and by at most 20%. In seven null tests, in which the guest was the host's own atom in a shaken supercell, the resistance came within 1.5% of the clean boundary's, and our margin for a real change is twice that. Without the refined run, what the guests add in the main method moved by a median 0.2% of the clean boundary's resistance, and by at most 3%, in 51 cells of 19 cases. A null test at copper's coherent twin was then 3.6% off, so without that run the margin is 7% at a boundary that reflects under a tenth.", "lab_check": "We found no usable measurement of what a known amount of an impurity adds to a boundary's resistance. On elemental metals' clean boundaries this method missed its lab check, as in earlier studies, since real polycrystals resisted up to several times as much.", "the_dilute_site": {"about": "In r²SCAN, PBEsol and RPBE, on r²SCAN's structures, scaled to each method's lattice, at a fixed length and at 0 K. A negative energy favours the boundary over the guest's lowest site in the bulk. In 20 tests, twice the area moved such an energy by about 0.04 eV on average (3 to 6% of the mean size), and by 0.2 eV at most. The lab check above isn't of these energies.", "sort": "in place of Cu", "distance_from_the_boundary's_plane_A": 0.0, "segregation_energy_eV": {"r²SCAN": -1.1, "PBEsol": -1.09, "RPBE": -0.78}}, "by_coverage": [{"guests_per_nm2": 1.02, "guests'_spacing_along_their_rows_and_between_those_A": [9.1, 10.8], "doubts": ["Some of these results are doubtful; see the notes after them."], "results": {"r²SCAN": {"specific_resistance_fOhm_m2": 0.287, "conductance_per_fOhm_m2": 0.8527, "perfect_crystal's_ballistic_conductance_per_fOhm_m2": 1.13, "percent_of_channels_reflected": 24.5, "program's_estimate_of_the_k_sum's_error_in_the_conductance_percent": 0.6}, "PBEsol": {"specific_resistance_fOhm_m2": 0.288, "conductance_per_fOhm_m2": 0.8539, "perfect_crystal's_ballistic_conductance_per_fOhm_m2": 1.13, "percent_of_channels_reflected": 24.6, "program's_estimate_of_the_k_sum's_error_in_the_conductance_percent": 0.6}, "LAK": {"specific_resistance_fOhm_m2": 0.287, "conductance_per_fOhm_m2": 0.8508, "perfect_crystal's_ballistic_conductance_per_fOhm_m2": 1.13, "percent_of_channels_reflected": 24.4, "program's_estimate_of_the_k_sum's_error_in_the_conductance_percent": 0.6}}, "clean_boundary's_specific_resistance_fOhm_m2": {"r²SCAN": 0.112, "PBEsol": 0.111, "LAK": 0.115}, "added_resistance_fOhm_m2": {"r²SCAN": 0.175, "PBEsol": 0.176, "LAK": 0.172}, "added_as_percent_of_the_clean": {"r²SCAN": 156, "PBEsol": 158, "LAK": 149}, "agreement": "All 3 methods with a value have it raise the resistance, by 149% to 158%.", "in_r²SCAN": {"guest's_neighbours_within_1.25_times_its_shortest_bonds_A": {"Cu": [2.66, 2.66, 2.7, 2.7, 2.7, 2.7, 2.85, 2.85, 2.91, 2.91, 2.91, 2.91, 2.95, 2.95]}, "widening_over_the_clean_boundary_A": 0.0, "grains'_slide_from_the_start_A": 0.0, "largest_change_in_a_distance_under_3.5_A_from_the_start_A": 0.02, "guest's_Bader_charge_e": 1.26}, "notes_on_the_results": {"doubts": ["In r²SCAN and PBEsol and LAK this cell or the clean one lacks the second, refined self-consistent run, so their difference is less sure."]}}, {"guests_per_nm2": 3.07, "guests'_spacing_along_their_rows_and_between_those_A": [3.6, 9.1], "doubts": ["Some of these results are doubtful; see the notes after them."], "results": {"r²SCAN": {"specific_resistance_fOhm_m2": 0.457, "conductance_per_fOhm_m2": 0.7451, "perfect_crystal's_ballistic_conductance_per_fOhm_m2": 1.13, "percent_of_channels_reflected": 34.0, "program's_estimate_of_the_k_sum's_error_in_the_conductance_percent": 0.6}, "PBEsol": {"specific_resistance_fOhm_m2": 0.46, "conductance_per_fOhm_m2": 0.7449, "perfect_crystal's_ballistic_conductance_per_fOhm_m2": 1.13, "percent_of_channels_reflected": 34.2, "program's_estimate_of_the_k_sum's_error_in_the_conductance_percent": 0.6}, "LAK": {"specific_resistance_fOhm_m2": 0.462, "conductance_per_fOhm_m2": 0.7407, "perfect_crystal's_ballistic_conductance_per_fOhm_m2": 1.13, "percent_of_channels_reflected": 34.3, "program's_estimate_of_the_k_sum's_error_in_the_conductance_percent": 0.6}}, "clean_boundary's_specific_resistance_fOhm_m2": {"r²SCAN": 0.112, "PBEsol": 0.111, "LAK": 0.115}, "added_resistance_fOhm_m2": {"r²SCAN": 0.345, "PBEsol": 0.348, "LAK": 0.347}, "added_as_percent_of_the_clean": {"r²SCAN": 307, "PBEsol": 313, "LAK": 301}, "agreement": "All 3 methods with a value have it raise the resistance, by 301% to 313%.", "in_r²SCAN": {"guest's_neighbours_within_1.25_times_its_shortest_bonds_A": {"Cu": [2.67, 2.67, 2.69, 2.69, 2.69, 2.69, 2.88, 2.88, 2.89, 2.89, 2.89, 2.89, 3.0, 3.0]}, "widening_over_the_clean_boundary_A": 0.02, "grains'_slide_from_the_start_A": 0.01, "largest_change_in_a_distance_under_3.5_A_from_the_start_A": 0.08, "guest's_Bader_charge_e": 1.31}, "notes_on_the_results": {"doubts": ["In r²SCAN and PBEsol and LAK this cell or the clean one lacks the second, refined self-consistent run, so their difference is less sure."]}}], "the_boundary": {"about": "In r²SCAN, for the clean boundary in the periodic bicrystal. A bond joins atoms within 3.05 Å. An atom is disturbed if its neighbours lie, as a root mean square, over a tenth of the shortest bond from their places in either grain.", "lattice_constants_A": [3.576, 3.576, 3.576], "energy_J_m2": 0.942, "excess_volume_A3_per_A2": 0.22, "repeat's_area_A2": 32.6, "the_boundary's_plane_is": "a mirror", "disturbed_atoms_per_nm2": 30.7, "net_bonds_missing_per_nm2": 6.1, "shortest_distances_A": {"bicrystal": {"Cu–Cu": 2.31}, "bulk": {"Cu–Cu": 2.53}}}, "structure_at_3.07_guests_per_nm2": {"guest's_place_among_the_atoms_between_counted_from_0": 27, "repeat_in_the_plane_A": [[3.5757, 0.0, 0.0], [0.0, 9.1162, 0.0]], "lower_crystal": {"fills_the_heights_below_A": 2.924, "vectors_A": [[-3.5757, 0.0, 0.0], [0.0, -9.1162, 0.0], [1.7878, -1.7531, 0.3506]], "atoms_A": [["Cu", 2.684, 5.435, 5.904]]}, "atoms_between_A": [["Cu", 2.684, 1.228, 3.095], ["Cu", 0.896, 8.586, 3.456], ["Cu", 2.684, 6.833, 3.815], ["Cu", 0.896, 5.09, 4.154], ["Cu", 2.684, 3.34, 4.495], ["Cu", 0.896, 1.585, 4.841], ["Cu", 2.684, 8.939, 5.202], ["Cu", 0.896, 7.176, 5.575], ["Cu", 2.684, 5.422, 5.931], ["Cu", 0.896, 3.689, 6.254], ["Cu", 2.684, 1.949, 6.583], ["Cu", 0.896, 0.199, 6.932], ["Cu", 2.684, 7.522, 7.308], ["Cu", 0.896, 5.736, 7.7], ["Cu", 2.684, 3.999, 8.057], ["Cu", 0.896, 2.329, 8.359], ["Cu", 2.684, 0.59, 8.66], ["Cu", 0.896, 7.905, 8.98], ["Cu", 2.683, 6.033, 9.424], ["Cu", 0.896, 4.31, 9.975], ["Cu", 2.684, 2.699, 10.268], ["Cu", 0.896, 0.971, 10.374], ["Cu", 2.683, 8.224, 10.635], ["Cu", 0.895, 6.476, 11.002], ["Cu", 2.684, 1.124, 12.182], ["Cu", 0.896, 8.542, 12.182], ["Cu", 0.896, 2.878, 12.183], ["Ta", 2.684, 4.857, 12.183], ["Cu", 0.896, 6.476, 13.363], ["Cu", 2.684, 8.224, 13.729], ["Cu", 0.896, 0.971, 13.991], ["Cu", 2.684, 2.7, 14.097], ["Cu", 0.896, 4.311, 14.39], ["Cu", 2.684, 6.034, 14.941], ["Cu", 0.896, 7.905, 15.385], ["Cu", 2.684, 0.591, 15.704], ["Cu", 0.896, 2.329, 16.006], ["Cu", 2.684, 3.999, 16.307], ["Cu", 0.896, 5.737, 16.665], ["Cu", 2.684, 7.523, 17.057], ["Cu", 0.896, 0.2, 17.432], ["Cu", 2.684, 1.95, 17.781], ["Cu", 0.896, 3.69, 18.111], ["Cu", 2.684, 5.423, 18.434], ["Cu", 0.896, 7.177, 18.79], ["Cu", 2.684, 8.94, 19.163], ["Cu", 0.896, 1.586, 19.523], ["Cu", 2.684, 3.341, 19.87], ["Cu", 0.896, 5.091, 20.211], ["Cu", 2.684, 6.834, 20.55], ["Cu", 0.896, 8.587, 20.909], ["Cu", 2.684, 1.229, 21.27]], "upper_crystal": {"fills_the_heights_above_A": 21.441, "vectors_A": [[3.5757, 0.0, 0.0], [0.0, 9.1162, 0.0], [-1.7878, 1.7531, 0.3506]], "atoms_A": [["Cu", 2.684, 5.436, 18.461]]}}, "run_times": ["r²SCAN relaxation between two leads, in our DFT code (92 atoms): 11 s on one H200.", "r²SCAN relaxation of a bicrystal and its third vector, in our DFT code, 2 runs (204 atoms): 11 to 15 s each on one H100.", "r²SCAN relaxation between two leads, in our DFT code, 2 runs (92 to 276 atoms): 13 to 31 s each on one H100.", "r²SCAN transmission in our DFT code, 3 runs (138 to 414 atoms): 111 to 401 s each on one H100.", "PBEsol transmission in our DFT code, 3 runs (138 to 414 atoms): 99 to 369 s each on one H100.", "LAK transmission in our DFT code, 3 runs (138 to 414 atoms): 120 to 471 s each on one H100.", "r²SCAN relaxation of a bicrystal and its third vector, in our DFT code, 2 runs (68 atoms): 42 to 84 s each on 16 vCPUs (AMD EPYC 9755, Intel Xeon 6975P-C)."]}